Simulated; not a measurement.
{"material": "amorphous SiO₂/largely crystalline HfO₂ with an oxide layer of 50% Al and 50% W", "family": "dipole layers between amorphous silica and largely crystalline hafnia", "design": {"dopant": "Al", "codopant": "W", "share": 50}, "added_cations_1e14_per_cm2": {"Al": 3.63, "W": 3.63}, "method": "Learned potentials made this structure. NEP89 quenched the two films, and PET-MAD relaxed them, and then, with every mass set to 25 u, melted the middle of the stack at 5000 K, held it at 3200 K for 4.5 ps, cooled it to 1400 K in 9 ps and then to 100 K, and relaxed it. r²SCAN at 500 eV (PAW, Γ point, dipole correction) then relaxed it for up to 12 steps, towards 0.12 eV/Å. Atoms tagged 0 stayed where the potentials put them, and those tagged 2 moved as one body. The undoped stacks' and crystalline oxides' values were calculated beforehand in the DFT code, with the same PAW files. A threshold shift is the vacuum step of a blank, which is the same stack with a layer of HfO₂, less this stack's.", "check_against_measurements": "This method missed its check: for six elements, differences between mean shifts were 0.32 V off, where 0.25 was allowed and predicting no change gives 0.44. That supports a large change's direction, and not its size. The other quantities are unchecked. Measured with Al alone, in other stacks: +40 mV for each 10¹⁴/cm² (Suarez-Segovia et al., IEEE Electron Device Letters), and +0.12 V for 0.56 nm of its oxide (Zheng et al., IEEE Transactions on Electron Devices, 2022). No measured shift was compared for W.", "limits": "There is no silicon channel, gate metal or fixed charge, and the layer was put at the interface by hand. The potentials have no explicit long-range electrostatics. PET-MAD's energies favour large dipoles more than r²SCAN's do, so it probably exaggerates differences between layers. The slab's free faces can set its gap. The melt's height is fixed by an assumed volume for each oxide, which the added thickness mostly repeats.", "note": "This is one small glass. Its step scatters from glass to glass by 0.6 to 1.2 V, depending on the layer, so only the mean of many is a prediction. A state's shares are as the DFT code divides it among the atoms, and another division would give other shares.", "zero_of_the_shifts": "The blank only adds HfO₂ to HfO₂, which should shift nothing, yet its vacuum step lies 0.26 ± 0.05 V from that of the stack with no layer, for an unknown cause. So the zero of these shifts is unsure by about that much, and those from the blank were mostly more negative than the measured ones.", "threshold_shift_of_all_cells_V": {"mean": 0.095, "standard_error": 0.073, "cells": 124, "mean_from_the_stack_with_no_layer": 0.362}, "r2SCAN": {"vacuum_step_hafnia_less_silica_eV": -2.03, "slab_gap_eV": 2.908, "highest_filled_state_shares": {"Si": 0.0, "O": 0.93, "Hf": 0.05, "Al": 0.02, "W": 0.0}, "lowest_empty_state_shares": {"Si": 0.0, "O": 0.39, "Hf": 0.02, "Al": 0.02, "W": 0.57}, "threshold_shift_V": 0.009, "largest_force_left_eV_per_angstrom": 0.083, "dopants": {"Al": {"effective_coordination_number": 4.05, "oxygen_bond_angstrom": 1.78, "share_of_its_oxygens_on_Si": 0.38, "share_of_its_oxygens_on_Hf": 0.5}, "W": {"effective_coordination_number": 4.48, "oxygen_bond_angstrom": 1.835, "share_of_its_oxygens_on_Si": 0.05, "share_of_its_oxygens_on_Hf": 0.68}}, "Si_O_Si_bridges": 44, "oxygens_on_one_Si": 8, "O_O_bonds": 0}, "structure_from_the_learned_potentials": {"cell_angstrom": [10.5, 10.5, 29.0], "elements": "Si O O Si O O Si O O O O O O O O O O O Si Si O Si O O O O Si Si O O Si O O Si Si O Si O Si Si O O O O Si Si O O O O O O O Si Si O O O Si Si Si O O Si O O O Si O O O Si O Hf Hf O Hf O O O Hf O O Hf O O O O O O Hf Hf Hf O O O O Hf O Hf Hf O O Hf Hf O O Hf O Hf Hf O Hf O Hf O Hf O O O O O Hf O O Hf O O O Hf O O O O O O O O O O O Hf O Hf O O O O Al O O O O Al O W O W O O W O Al O W O O O Al O", "tags": "11011001011100100110111101100100010001010000011110010010001101101000101011122212211221222112121122221112122112222112111122112212112121122122111211111111111111111111111111", "positions_angstrom": [[4.381, 10.176, 11.356], [3.478, 6.498, 9.674], [6.627, 9.704, 5.177], [10.032, 0.716, 10.829], [7.681, 6.958, 9.398], [6.718, 4.893, 7.371], [4.509, 2.993, 8.084], [5.904, 2.87, 8.874], [7.6, 8.615, 7.469], [0.571, 0.96, 12.071], [6.376, 6.573, 11.721], [7.235, 9.337, 10.195], [5.556, 5.339, 5.034], [1.045, 4.351, 5.695], [4.292, 10.084, 9.721], [8.348, 3.036, 8.034], [1.243, 9.675, 5.308], [7.355, 4.581, 10.052], [0.05, 6.006, 10.939], [0.204, 8.68, 6.084], [4.218, 8.463, 11.421], [7.332, 10.145, 11.618], [3.148, 0.498, 11.9], [0.328, 4.615, 10.115], [4.457, 6.346, 7.153], [8.506, 0.713, 11.33], [3.864, 8.061, 9.804], [7.862, 9.688, 6.254], [9.864, 2.401, 5.997], [0.229, 7.237, 9.864], [4.021, 10.445, 8.194], [7.293, 3.114, 5.586], [2.915, 6.08, 5.061], [0.742, 3.136, 9.649], [3.371, 5.82, 8.216], [4.822, 3.277, 6.505], [7.117, 3.914, 8.615], [0.025, 9.862, 10.08], [1.555, 5.878, 5.95], [7.55, 6.051, 10.744], [3.652, 4.265, 8.634], [3.831, 10.454, 5.073], [1.917, 5.953, 7.531], [3.85, 1.557, 8.283], [6.113, 4.17, 6.032], [2.015, 1.687, 11.937], [5.315, 8.016, 9.016], [6.699, 9.368, 15.759], [5.79, 0.247, 11.794], [1.891, 1.73, 5.926], [5.171, 9.845, 7.212], [2.006, 2.591, 10.574], [8.015, 0.734, 6.743], [0.844, 2.901, 6.431], [6.902, 8.555, 17.076], [9.223, 9.119, 5.576], [2.683, 10.059, 7.358], [0.941, 3.118, 8.044], [0.724, 8.644, 9.254], [6.938, 8.3, 8.962], [2.395, 0.167, 5.871], [3.804, 5.75, 12.78], [7.636, 9.556, 13.074], [8.362, 2.306, 6.563], [2.361, 8.67, 9.453], [4.749, 7.971, 5.155], [0.517, 7.113, 5.693], [4.431, 6.442, 5.539], [9.004, 6.035, 11.457], [0.293, 8.938, 7.692], [10.108, 2.013, 9.884], [5.069, 9.499, 5.613], [7.638, 2.627, 17.733], [3.809, 3.523, 18.486], [6.236, 2.775, 16.071], [3.737, 9.072, 22.147], [4.854, 7.324, 22.435], [6.22, 0.321, 23.908], [2.422, 7.212, 20.175], [3.736, 5.577, 22.147], [4.852, 0.322, 22.433], [0.428, 6.086, 18.177], [2.355, 6.824, 14.824], [7.518, 9.066, 23.536], [3.737, 2.075, 22.145], [10.317, 7.411, 20.237], [8.988, 5.57, 22.147], [6.264, 2.067, 21.949], [8.662, 0.316, 23.958], [10.365, 3.894, 20.09], [9.12, 7.204, 18.492], [2.269, 9.071, 23.54], [1.393, 5.508, 19.869], [3.413, 3.824, 23.959], [1.46, 1.484, 15.631], [2.76, 1.596, 18.656], [8.662, 3.815, 23.957], [4.852, 3.825, 22.433], [8.667, 7.318, 23.964], [7.514, 2.066, 23.534], [3.962, 7.289, 18.761], [0.259, 9.055, 17.964], [4.176, 2.348, 15.341], [2.267, 2.073, 23.535], [1.628, 5.708, 16.557], [0.971, 3.823, 23.909], [8.989, 9.066, 22.146], [1.213, 8.93, 19.861], [5.601, 8.883, 18.147], [10.106, 7.318, 22.439], [10.102, 3.818, 22.434], [1.018, 9.061, 21.956], [7.517, 5.567, 23.536], [5.101, 0.256, 20.142], [6.729, 9.131, 19.94], [3.418, 7.325, 23.966], [1.125, 2.099, 19.829], [5.305, 1.861, 18.029], [4.939, 4.222, 17.018], [8.425, 5.336, 18.642], [6.265, 9.064, 21.952], [6.225, 7.318, 23.909], [4.147, 0.168, 18.223], [7.757, 3.555, 20.075], [6.221, 3.821, 23.907], [2.266, 5.573, 23.539], [0.456, 0.244, 20.335], [1.014, 2.066, 21.951], [2.385, 3.735, 20.043], [6.562, 1.964, 19.769], [6.265, 5.568, 21.951], [3.008, 9.286, 19.041], [1.015, 5.567, 21.953], [2.966, 5.495, 18.394], [7.677, 0.378, 20.046], [3.413, 0.324, 23.958], [8.986, 2.066, 22.143], [5.639, 6.006, 18.482], [0.975, 7.318, 23.914], [0.971, 0.323, 23.909], [5.156, 3.76, 20.134], [6.788, 5.411, 19.951], [5.112, 7.526, 20.403], [10.103, 0.317, 22.434], [2.53, 7.542, 17.091], [4.846, 7.038, 16.256], [1.662, 4.545, 14.67], [6.902, 4.534, 15.635], [4.896, 7.015, 12.529], [2.308, 3.726, 16.856], [7.384, 7.012, 16.906], [7.719, 7.306, 20.025], [2.352, 2.565, 13.237], [7.674, 10.313, 14.668], [9.38, 9.908, 15.367], [3.6, 8.157, 15.503], [10.17, 1.982, 18.484], [0.219, 9.0, 16.112], [4.487, 8.174, 13.922], [1.698, 9.246, 15.183], [9.137, 3.488, 18.347], [9.932, 4.123, 16.947], [2.204, 5.724, 13.381], [7.16, 1.444, 14.959], [2.448, 2.786, 15.137], [10.353, 7.276, 15.98], [8.078, 9.016, 18.137], [1.014, 6.108, 12.202], [6.058, 5.675, 16.701], [3.911, 9.759, 16.343]]}, "structure_after_r2SCAN": {"cell_angstrom": [10.5, 10.5, 29.0], "elements": "Si O O Si O O Si O O O O O O O O O O O Si Si O Si O O O O Si Si O O Si O O Si Si O Si O Si Si O O O O Si Si O O O O O O O Si Si O O O Si Si Si O O Si O O O Si O O O Si O Hf Hf O Hf O O O Hf O O Hf O O O O O O Hf Hf Hf O O O O Hf O Hf Hf O O Hf Hf O O Hf O Hf Hf O Hf O Hf O Hf O O O O O Hf O O Hf O O O Hf O O O O O O O O O O O Hf O Hf O O O O Al O O O O Al O W O W O O W O Al O W O O O Al O", "tags": "11011001011100100110111101100100010001010000011110010010001101101000101011122212211221222112121122221112122112222112111122112212112121122122111211111111111111111111111111", "positions_angstrom": [[4.487, 10.096, 11.332], [3.48, 6.493, 9.671], [6.627, 9.704, 5.177], [10.095, 0.691, 10.836], [7.796, 6.94, 9.359], [6.718, 4.893, 7.371], [4.509, 2.993, 8.084], [5.896, 2.889, 8.891], [7.6, 8.615, 7.469], [0.654, 0.935, 12.064], [6.537, 6.563, 11.676], [7.296, 9.322, 10.133], [5.556, 5.339, 5.034], [1.045, 4.351, 5.695], [4.413, 10.067, 9.698], [8.348, 3.036, 8.034], [1.243, 9.675, 5.308], [7.43, 4.564, 10.042], [0.19, 5.976, 10.922], [0.204, 8.68, 6.084], [4.297, 8.397, 11.382], [7.429, 10.055, 11.574], [3.209, 0.365, 11.848], [0.47, 4.573, 10.136], [4.457, 6.346, 7.153], [8.572, 0.669, 11.341], [3.92, 8.038, 9.768], [7.862, 9.688, 6.254], [9.864, 2.401, 5.997], [0.362, 7.213, 9.855], [4.021, 10.445, 8.194], [7.293, 3.114, 5.586], [2.915, 6.08, 5.061], [0.804, 3.088, 9.641], [3.371, 5.82, 8.216], [4.822, 3.277, 6.505], [7.117, 3.914, 8.615], [0.095, 9.841, 10.084], [1.555, 5.878, 5.95], [7.696, 6.027, 10.702], [3.652, 4.265, 8.634], [3.831, 10.454, 5.073], [1.917, 5.953, 7.531], [3.85, 1.557, 8.283], [6.113, 4.17, 6.032], [2.122, 1.589, 11.85], [5.376, 7.948, 9.006], [6.984, 9.1, 15.608], [5.887, 0.137, 11.832], [1.891, 1.73, 5.926], [5.171, 9.845, 7.212], [2.093, 2.467, 10.478], [8.015, 0.734, 6.743], [0.844, 2.901, 6.431], [7.199, 8.262, 16.902], [9.223, 9.119, 5.576], [2.683, 10.059, 7.358], [0.941, 3.118, 8.044], [0.79, 8.638, 9.236], [6.988, 8.254, 8.944], [2.395, 0.167, 5.871], [3.968, 5.6, 12.588], [7.816, 9.329, 12.939], [8.362, 2.306, 6.563], [2.44, 8.704, 9.414], [4.749, 7.971, 5.155], [0.517, 7.113, 5.693], [4.431, 6.442, 5.539], [9.142, 6.004, 11.416], [0.293, 8.938, 7.692], [10.141, 2.002, 9.908], [5.069, 9.499, 5.613], [7.916, 2.343, 17.562], [4.113, 3.245, 18.308], [6.504, 2.516, 15.876], [4.075, 8.77, 21.953], [5.192, 7.022, 22.241], [6.557, 0.019, 23.714], [2.734, 6.924, 19.984], [4.073, 5.275, 21.953], [5.19, 0.02, 22.239], [0.714, 5.775, 17.978], [2.636, 6.608, 14.704], [7.856, 8.764, 23.342], [4.075, 1.773, 21.951], [10.646, 7.096, 20.043], [9.325, 5.268, 21.953], [6.601, 1.765, 21.755], [9.0, 0.014, 23.764], [10.673, 3.602, 19.888], [9.417, 6.892, 18.3], [2.607, 8.769, 23.346], [1.702, 5.229, 19.674], [3.751, 3.522, 23.765], [1.736, 1.228, 15.396], [3.062, 1.317, 18.482], [9.0, 3.513, 23.763], [5.189, 3.523, 22.239], [9.004, 7.016, 23.77], [7.852, 1.764, 23.34], [4.286, 7.012, 18.58], [0.545, 8.786, 17.782], [4.435, 2.088, 15.152], [2.604, 1.771, 23.341], [1.948, 5.466, 16.396], [1.308, 3.521, 23.715], [9.326, 8.764, 21.952], [1.524, 8.639, 19.662], [5.916, 8.597, 17.988], [10.444, 7.016, 22.245], [10.44, 3.516, 22.24], [1.355, 8.759, 21.762], [7.855, 5.265, 23.342], [5.442, -0.03, 19.974], [7.066, 8.839, 19.755], [3.756, 7.023, 23.772], [1.425, 1.808, 19.625], [5.595, 1.597, 17.852], [5.193, 3.963, 16.817], [8.728, 5.033, 18.45], [6.603, 8.762, 21.758], [6.563, 7.016, 23.715], [4.453, -0.099, 18.075], [8.075, 3.256, 19.908], [6.558, 3.519, 23.713], [2.604, 5.271, 23.345], [0.767, -0.047, 20.142], [1.351, 1.764, 21.757], [2.685, 3.454, 19.849], [6.883, 1.675, 19.58], [6.602, 5.266, 21.757], [3.328, 9.026, 18.91], [1.352, 5.265, 21.759], [3.278, 5.227, 18.209], [8.004, 0.092, 19.843], [3.75, 0.022, 23.764], [9.324, 1.764, 21.949], [5.954, 5.701, 18.304], [1.313, 7.016, 23.72], [1.309, 0.021, 23.715], [5.472, 3.47, 19.956], [7.103, 5.108, 19.763], [5.44, 7.226, 20.216], [10.44, 0.015, 22.24], [2.788, 7.329, 16.983], [5.086, 6.796, 16.153], [1.919, 4.357, 14.558], [7.172, 4.268, 15.444], [5.021, 6.902, 12.4], [2.564, 3.455, 16.706], [7.662, 6.718, 16.731], [8.043, 7.005, 19.843], [2.58, 2.512, 13.078], [7.948, 10.052, 14.527], [9.655, 9.638, 15.182], [3.843, 7.946, 15.397], [10.492, 1.698, 18.26], [0.491, 8.733, 15.934], [4.732, 8.0, 13.831], [1.994, 9.012, 15.042], [9.438, 3.192, 18.14], [10.151, 3.806, 16.702], [2.399, 5.546, 13.247], [7.45, 1.182, 14.814], [2.709, 2.563, 14.98], [10.63, 7.014, 15.789], [8.396, 8.713, 17.948], [1.151, 6.066, 12.191], [6.321, 5.405, 16.509], [4.192, 9.545, 16.223]]}, "run_times": ["melt and quench of 2 cells with the learned potential PET-MAD, 64 runs (170 atoms): 2,884 to 5,459 s each on 4 vCPUs (AMD EPYC).", "r²SCAN relaxation, 127 runs (170 atoms): 126 to 1,342 s each on 16 vCPUs (AMD EPYC, Intel Xeon).", "HSE06 single point, 4 runs (170 atoms): 478 to 1,537 s each on 16 vCPUs (AMD EPYC, Intel Xeon)."]}